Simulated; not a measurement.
{"material": "amorphous Al₆₀Ta₄₀ oxide", "nominal_atomic_percent": {"Al": 20.69, "O": 65.52, "Ta": 13.79}, "how_its_cells_were_made": "The learned potential PET-MAD-S 1.6 cooled 6 melts of about 99 atoms (starting temperature 4000 to 4300 K) at 89 to 95 K/ps, with its pressure corrected to DFT's, to 45% of their starting temperature, and then to 300 K in a few ps. VASP, in r²SCAN+rVV10 without spin, then relaxed each glass's atoms and volume at 0 K. Springs kept the hot anions from pairing. So fast a quench leaves more disorder than a real glass has, and the composition may really crystallise or unmix.", "cell": "Number 2 of 6. One cell's values scatter about the glass's.", "atoms_in_the_cell": {"Al": 21, "O": 64, "Ta": 13}, "structure": {"method": "A learned potential's quench, last relaxed in r²SCAN+rVV10 by our DFT code.", "cubic_cell_side_angstrom": 10.637, "positions_angstrom": {"Al": [[2.23, 2.39, 8.84], [4.37, 9.3, 4.91], [0.36, 1.49, 3.48], [4.22, 3.94, 10.48], [4.65, 5.36, 3.08], [4.15, 1.99, 5.94], [1.13, 8.52, 8.25], [0.2, 6.36, 6.97], [10.56, 1.12, 7.01], [1.57, 6.4, 2.82], [6.28, 3.48, 5.12], [8.74, 2.32, 1.33], [2.87, 10.63, 7.23], [2.81, 1.61, 1.27], [5.88, 3.08, 8.35], [2.07, 3.63, 3.84], [1.52, 5.24, 9.35], [8.61, 10.57, 4.96], [4.41, 8.94, 9.28], [2.5, 4.55, 6.52], [4.61, 5.96, 8.02]], "O": [[2.85, 5.22, 3.45], [6.35, 10.26, 1.41], [0.96, 5.17, 5.91], [10.09, 1.4, 1.96], [8.22, 7.33, 5.74], [1.23, 10.52, 6.53], [7.4, 9.97, 6.13], [9.53, 5.21, 7.39], [4.02, 0.14, 5.86], [9.61, 9.19, 4.46], [9.08, 0.58, 7.78], [7.38, 8.15, 3.35], [8.02, 3.33, 5.29], [4.77, 4.43, 8.84], [5.74, 9.15, 8.07], [5.4, 8.08, 5.57], [7.45, 10.44, 9.95], [2.08, 2.29, 2.72], [8.34, 4.84, 10.16], [7.59, 3.36, 8.15], [7.03, 1.9, 1.53], [0.14, 4.47, 10.05], [4.14, 7.13, 9.3], [0.42, 8.09, 6.61], [5.78, 4.78, 4.16], [9.36, 2.11, 10.25], [1.64, 0.43, 0.67], [4.68, 4.95, 1.29], [5.29, 2.06, 4.37], [2.8, 9.23, 8.3], [9.5, 9.84, 0.75], [2.77, 8.59, 4.82], [0.35, 3.19, 4.24], [4.41, 0.0, 9.91], [6.27, 6.31, 7.6], [0.55, 7.47, 3.82], [9.78, 7.02, 10.42], [6.14, 1.25, 8.38], [9.94, 1.07, 5.21], [2.35, 7.34, 1.53], [9.44, 5.55, 4.59], [0.67, 5.21, 1.95], [4.52, 1.37, 1.58], [0.85, 1.28, 8.81], [5.4, 3.07, 6.61], [2.88, 3.19, 5.39], [2.91, 2.67, 10.45], [4.87, 7.04, 2.49], [3.27, 1.66, 7.62], [4.7, 8.48, 0.48], [5.6, 2.76, 10.2], [9.05, 6.68, 2.21], [2.86, 5.29, 10.42], [8.88, 3.93, 1.91], [10.28, 2.89, 7.15], [3.56, 5.84, 6.7], [1.12, 6.72, 8.5], [2.01, 4.0, 8.16], [8.18, 8.56, 8.33], [7.6, 0.62, 3.75], [5.13, 9.84, 3.41], [0.05, 9.44, 9.32], [7.3, 7.92, 0.59], [1.21, 10.59, 3.75]], "Ta": [[9.06, 7.34, 3.98], [5.88, 0.9, 10.53], [10.63, 0.49, 10.52], [6.76, 7.87, 6.78], [1.01, 9.17, 4.89], [9.18, 3.84, 8.86], [6.14, 8.48, 2.01], [9.67, 5.34, 1.01], [8.8, 8.53, 10.19], [5.99, 0.96, 2.94], [7.39, 10.52, 8.0], [9.75, 3.96, 5.56], [3.84, 6.74, 0.67]]}}, "density": {"method": "The volume that VASP's r²SCAN+rVV10 gave after the learned potential's quench.", "known_error": "It was 4% from the measured density (root mean square) in 45 oxide glasses and dense films.", "g_per_cm3": 5.44}, "thermal_conductivity": {"method": "Calculated by the harmonic theory of Allen and Feldman, in r²SCAN+rVV10 without spin, by our plane-wave PAW DFT code. That relaxed the cell's atoms again at its volume, to 0.003 eV/Å, and found its force constants by perturbation theory, at 500 eV and Γ. They were interpolated to 4×4×4 wavevectors, with the long-ranged forces of the Born charges. A mode's diffusivity sums its couplings to the others by the heat flux, and we gave that sum's delta function a Gaussian's standard deviation of 1.4 meV, which is four spacings of the lower half of the modes. The modes have Bose–Einstein statistics, and the structure is frozen at every temperature. Anharmonicity, the long free paths of sound waves, any electrons' heat and a film's interfaces are left out.", "known_error": "It usually reads low, and it failed its check on films. For about 55 bulk oxide glasses at room temperature, it gave a median 0.8 of the measured value, and 0.65 to 1.1 for eight in ten. About a quarter of those were measured as diffusivities, which we multiplied by our own heat capacities. For 19 oxide and nitride films the median was 0.8 too, but that range was 0.5 to 1.6, and it predicted the changes between one laboratory's films no better than assuming none. In–Zn and In–Ga–Zn oxides read 0.45 to 0.75, and no oxide of Hf or Zr could be checked. Other temperatures are nearly unchecked, and the cold values can be much lower still, as Si₃N₄'s was at 100 K.", "at_300_k_w_per_m_k": 0.846, "along_x_y_and_z_at_300_k_w_per_m_k": [0.78, 0.895, 0.862], "by_temperature_w_per_m_k": {"100 K": 0.362, "150 K": 0.538, "200 K": 0.672, "250 K": 0.771, "300 K": 0.846, "400 K": 0.944, "500 K": 1.0, "600 K": 1.04}}, "dielectric_response": {"method": "Perturbation theory in r²SCAN+rVV10 by our DFT code, on a shifted 2×2×2 mesh, with the ions' part from the harmonic modes at Γ. One soft mode can dominate that part in a cell.", "known_error": "These weren't themselves checked against measurements. In 356 oxide cells both constants were a median 2% above those of a method in VASP, whose static constant erred by about 25% against measured oxides. That one was 1.6 to 1.8 times too high for five of nine films with much La or Zr, and only 0.4 to 0.6 of the four highest measured constants, those of Nb₂O₅, SrTa₂O₆, LaLuO₃ and a bismuth borate.", "electronic_dielectric_constant": 3.43, "static_dielectric_constant": 10.4, "mean_born_charges_e": {"Al": 3.0, "O": -2.08, "Ta": 5.4}}, "run_times": ["r²SCAN+rVV10 relaxation, perturbation theory with a field and Allen–Feldman sums in our DFT code (98 atoms): 368 s on 16 vCPUs (AMD EPYC)."]}